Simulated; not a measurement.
{"property": "capture of carriers at a defect's level", "host": "β-Ga₂O₃", "formula": "Ga2O3", "space_group": "C2/m", "defect": "S on a site of O next to a vacancy of Ga", "symbol": "S_O–v_Ga", "level": "(+1/0)", "lies_on": "site 1 of Ga's 2 kinds (4 O at a mean 1.84 Å in the crystal) and site 3 of O's 3 kinds (3 Ga at a mean 1.87 Å in the crystal)", "method": "Every value is calculated by DFT, and not measured, in our plane-wave PAW DFT code. Each is under its method's name: the screened hybrid HSE06; DD-r²SCAN, which is r²SCAN with a share of 1/ε∞ = 0.265 of unscreened exact exchange; the middle-range hybrid HISS; or plain r²SCAN, whose gap is too narrow. The cell has 170 sites, on r²SCAN's lattice, with one mean-value k-point and smooth cutoffs centred on 510 eV (HSE06 and HISS) and 540 eV (DD-r²SCAN and r²SCAN). Each charge's start came from a search of many sites, shapes and spins in r²SCAN and HSE06, on an earlier build. HSE06 relaxed those starts. To find two states that a downhill path joins, one charge's structure is then given the other charge and relaxed. Each method relaxed both states at those spins, and followed each along the line through the minima, with closed shells kept unpolarised. Lower electronic states were searched for at both minima's structures, and not at the other points. The points take a looser SCF tolerance than the default, which moved a test's energy by under 0.2 meV. Where the carrier leaves its orbital on the defect, the difference of the two curves is extended as a straight line. Levels have Kumagai and Oba's correction (Phys. Rev. B 89, 195205), and count from that method's own band edges. The ions beyond the cell are added, as a second vibration that a point charge displaces, to the relaxation energies, Huang–Rhys factors, light, barriers and cross-sections. Cross-sections follow Alkauskas, Yan and Van de Walle (Phys. Rev. B 90, 075202), on each method's anharmonic curves. All take HSE06's electron–phonon coupling with the bands within 26 meV of the edge, uncorrected for the cell's charge, and a point charge's Sommerfeld factor at HSE06's harmonic mean mass. That analysis is by our own code. There is no spin–orbit coupling, dispersion term, vibrational entropy or narrowing of the gap by vibrations.", "lab_check": {"result": "This kind missed most of the marks that were set before it was compared with measurements. Only its levels passed. The figures are HSE06's, mostly for Si, Ge and GaN, and no gate oxide or silicon nitride was checked.", "levels": "Passed in HSE06 and DD-r²SCAN, and missed in the other two. 55 of 57 were found, and missed by 0.13 eV on average (10% of the gap), and by up to 0.67. DD-r²SCAN's missed by 0.13, HISS's by 0.18 and r²SCAN's by 0.28. Differences within a host missed by 0.14 eV, which is 90% of their mean size, though those over 0.2 eV had the right sign in 93% of pairs. The only three in oxides (Ga₂O₃ and ZnO) were all about 0.4 eV too shallow (34 to 71% of their depth). HSE06's gaps of GaN and AlN are 8% too narrow, and the other hybrids' 5 to 16% too wide. Oxides' gaps may be further off.", "relaxation_energies": "Missed. 20 were too large by 0.17 eV on average (53% of the measured mean), as an offset and not a factor, and the other hybrids' were larger still. In GaN about 0.07 eV of that comes from how the measured ones are defined. Changes within a host were good to 28%, and those over 0.1 eV had the right sign in 96% of pairs. Ten phonon energies were 37% too low, largely as they leave out the ions beyond the cell.", "light": "Missed. All 16 energies were too low, by 0.45 eV on average (17%; DD-r²SCAN's missed by 12% and HISS's by 11%) and by up to 1.3 in ZnO, though changes over 0.2 eV within a host all had the right sign. Ten widths in GaN were within 11% on average, but their order was unreliable.", "cross_sections": "Missed badly. 30 of 44 got a value. The 16 that release under three times their relaxation energy were off by a median factor of 10, and by up to 10⁵. The other 14 were off by a median factor of about 6,000, and by up to 10¹⁰ or more, nearly all too low, as were all 7 at attractive centres.", "barriers": "Missed. The cross-sections' own had a value for only 11, which missed by 0.02 eV on average, or as much as their size. Of the 16 classical barriers on the curves, 8 were under 0.1 eV, and the rest were 0.12 to 2.3 eV. So a high barrier or a small cross-section here doesn't show that the real capture is slow."}, "known_error": "A random sample, of 69 levels of 25 defects, was repeated in HSE06 in a cell about twice as large, at one k-point. In gaps over 2 eV the levels moved by 0.3% of the gap on average, the relaxation energies by 1.5% of their mean and the barriers by 5% of theirs. In narrower gaps those were 1.3%, 7% and 27%, the last mostly in a few cases. Cross-sections typically moved under twofold, but at worst by over 10⁵ (in Ge). By the later, fuller set of those repeats, about one in nine distances between the minima, and one in seven Huang–Rhys factors, moved by 10% or more. Searching 26 crossings in all coordinates changed their barriers by about 20% of their mean, and lowered 5 by over 0.1 eV. In a small cell, VASP's HSE06 repeated 172 sums of the two relaxation energies to 0.3% of their mean in the wider gaps, and to 0.5% in the narrower. In one more it ended in another electronic state, and was 55% higher. A barrier that rests on an extended curve is rough. Searching 61 defects again, with three times the random moves, found a lower state at 7 of their 183 stable charges (4%).", "definitions": "Q is the mass-weighted distance along the straight line from the higher charge's minimum (x = 0) to the lower's (x = 1). A charge's relaxation energy is its energy at the other's structure above its own minimum. Its phonon energy is from the cell's curvature along Q about that minimum, and its Huang–Rhys factor counts the phonons in its relaxation. A barrier on the curves is the least classical energy at which the two states meet, with the carrier at its band's edge. Tunnelling or a crossing off the line can make a real activation energy far lower, and a repulsive centre's field adds to it. Marcus's is (released − λ)²/4λ, for the mean relaxation energy λ, where the two are within twofold. A capture is inverted if it releases more than the final charge's relaxation energy. Light's energies are vertical ones, between the level and that band's edge. They're given where they lie in the gap and both charges keep the carrier on the defect, and don't show that it glows. A width is at half height, for a Gaussian. It takes one vibration along the line for all those in the cell, and so is narrower than they would give wherever soft and stiff ones both take part. A cross-section is for direct capture by many phonons alone, into one final structure, and is the coefficient over √(3kT/m), with the density-of-states mass. It leaves out capture through excited or hydrogen-like states, other vibrations, Auger capture and light, so a real one can be far larger. The carrier is taken to be in its band, though many oxides trap holes by themselves. A host's atom between the sites, with an empty site beside it, has sometimes just swung aside by about 1 Å, with its bonds whole. A small v is a vacancy.", "notes_with_values_in_HSE06_unless_they_name_another_method": ["In this host HSE06 traps a hole with no defect, about 0.24 eV from its band's edge. So a defect binds one only by as much as its level is deeper than that.", "Some of these results are doubtful; see the notes after them."], "band_gap_eV": {"HSE06": 4.21, "DD-r²SCAN": 5.54, "HISS": 5.39, "r²SCAN": 3.02}, "level_above_valence_band_eV": {"HSE06": 3.76, "DD-r²SCAN": 4.39, "HISS": 4.46, "r²SCAN": 2.7}, "distance_between_the_minima_u½Å": {"HSE06": 3.96, "DD-r²SCAN": 4.11, "HISS": 4.24, "r²SCAN": 3.9}, "longest_move_of_an_atom_Å": {"HSE06": 0.53, "DD-r²SCAN": 0.56, "HISS": 0.58, "r²SCAN": 0.51}, "part_of_each_relaxation_energy_from_ions_beyond_the_cell_eV": 0.3, "states": [{"charge": 1, "net_spin_μB": 0, "structure_in_HSE06": "One S lies 0.65 Å from a 4-fold site of Ga, with 2 O at 1.58 to 1.60 Å and 1 Ga at 2.35 Å. A 3-fold site of O is empty, 1.34 Å from the S.", "relaxation_energy_eV": {"HSE06": 2.68, "DD-r²SCAN": 2.89, "HISS": 3.15, "r²SCAN": 2.24}, "phonon_energy_meV": {"HSE06": 69, "DD-r²SCAN": 71, "HISS": 74, "r²SCAN": 66}, "Huang_Rhys_factor": {"HSE06": 38.0, "DD-r²SCAN": 40.0, "HISS": 42.0, "r²SCAN": 33.0}}, {"charge": 0, "net_spin_μB": 1, "structure_in_HSE06": "One S lies 0.81 Å from a 4-fold site of Ga, with 1 O at 1.59 Å and 1 Ga at 2.30 Å. A 3-fold site of O is empty, 1.10 Å from the S.", "relaxation_is_a_rough_one_from_an_extended_curve_in": "HSE06, DD-r²SCAN, HISS and r²SCAN", "relaxation_energy_eV": {"HSE06": 2.56, "DD-r²SCAN": 2.94, "HISS": 3.06, "r²SCAN": 2.2}, "phonon_energy_meV": {"HSE06": 39, "DD-r²SCAN": 39, "HISS": 40, "r²SCAN": 39}, "Huang_Rhys_factor": {"HSE06": 62.0, "DD-r²SCAN": 71.0, "HISS": 74.0, "r²SCAN": 53.0}}], "electron_capture": {"reaction": "S_O–v_Ga(+1) + e⁻ → S_O–v_Ga(0)", "centre": "attractive", "energy_released_eV": {"HSE06": 0.45, "DD-r²SCAN": 1.15, "HISS": 0.93, "r²SCAN": 0.33}, "barrier_rests_on_an_extended_curve_in": "HSE06, DD-r²SCAN, HISS and r²SCAN", "Marcus's_barrier_eV": {"HSE06": 0.45, "DD-r²SCAN": 0.27, "HISS": 0.38, "r²SCAN": 0.4}, "absorbed_light_that_frees_the_carrier_eV": {"HSE06": 3.13, "DD-r²SCAN": 4.05, "HISS": 4.08, "r²SCAN": 2.56}, "doubts_on_the_cross_section": "An attractive centre often captures much faster through its hydrogen-like states.", "direct_multiphonon_cross_section_at_300_K_cm²": {"HSE06": "under 1e-24", "DD-r²SCAN": 4.5e-21, "HISS": 1.7e-23, "r²SCAN": 1.5e-24}, "in_HSE06": {"coupling_eV_per_u½Å": 0.014, "coupling_taken_at": "S_O–v_Ga(0)", "Sommerfeld_factor_at_300_K": 7.7}}, "hole_capture": {"reaction": "S_O–v_Ga(0) + h⁺ → S_O–v_Ga(+1)", "centre": "neutral", "energy_released_eV": {"HSE06": 3.76, "DD-r²SCAN": 4.39, "HISS": 4.46, "r²SCAN": 2.7}, "barrier_on_the_curves_eV": {"r²SCAN": 0.08}, "Marcus's_barrier_eV": {"HSE06": 0.12, "DD-r²SCAN": 0.19, "HISS": 0.15, "r²SCAN": 0.03}, "emitted_light_eV": {"HSE06": 1.08, "DD-r²SCAN": 1.5, "HISS": 1.31, "r²SCAN": 0.46}, "its_width_at_0_K_eV": {"HSE06": 0.55, "DD-r²SCAN": 0.56, "HISS": 0.57}, "doubts_on_the_cross_section": "In r²SCAN the curves cross close to the minimum at which the coupling was taken, where a coupling that is linear in the move vanishes, so the cross-section may be off tenfold or more, mostly by being too small.", "direct_multiphonon_cross_section_at_300_K_cm²": {"HSE06": 6.1e-19, "DD-r²SCAN": 2.4e-21, "HISS": 4.9e-20, "r²SCAN": 8.2e-17}, "its_range_among_the_hybrids_in_decades": 2.4, "in_HSE06": {"coupling_eV_per_u½Å": 0.026, "coupling_taken_at": "S_O–v_Ga(0)", "Sommerfeld_factor_at_300_K": 1.0, "coefficient_at_300_K_cm³_per_s": 3.7e-12, "cross_section_cm²": {"150 K": 2.6e-19, "450 K": 1.7e-18}, "its_activation_energy_near_300_K_eV": 0.06}}, "agreement_between_methods": {"the_level_lies": {"in the gap's upper half": "HSE06, DD-r²SCAN, HISS and r²SCAN"}, "the_lower_barrier_on_the_curves_is": {"the hole's": "HSE06, HISS and r²SCAN", "the electron's": "DD-r²SCAN"}, "the_electron's_capture_is": {"not inverted": "HSE06, DD-r²SCAN, HISS and r²SCAN"}, "the_hole's_capture_is": {"inverted": "HSE06, DD-r²SCAN, HISS and r²SCAN"}, "range_of_λ_among_the_hybrids_as_percent_of_its_mean": 17}, "atoms_in_HSE06": {"orbital_that_takes_the_carrier": "By Löwdin's projections at x = 0.4 and one k-point, which can make like atoms differ, it has 38% on S1 (mostly p), 22% on O2 (mostly p), 6% on O1 (mostly p) and 5% on Ga2 (mostly p), and 5% on the half of the atoms that is furthest from the defect.", "bonds_and_near_distances_that_change_most_Å_from_+1_to_0": ["O2–S1 1.600 → 2.404", "O2–Ga5 2.568 → 1.980", "O2–Ga3 2.224 → 1.956", "Ga4–O2 2.155 → 1.921", "O3–Ga6 2.125 → 2.045", "Ga5–O4 1.895 → 1.975"], "columns": "atom | place at x = 0, in Å from the defect's middle | move to x = 1, in Å | moments at x = 0 and 1, in μB | Bader charges likewise", "nearest_atoms": ["S1 | -0.49 0.43 -0.14 | 0.29 -0.10 -0.09 | 0.00 0.51 | 1.38 0.65", "O1 | -0.94 0.85 -1.61 | 0.18 -0.04 -0.04 | 0.00 0.12 | -1.32 -1.28", "O2 | -1.66 0.86 0.86 | -0.28 0.19 0.40 | 0.00 0.20 | -1.32 -1.22", "Ga1 | -0.74 -1.91 -0.23 | 0.03 0.00 0.00 | 0.00 0.02 | 1.79 1.80", "Ga2 | 2.64 -0.39 0.51 | -0.03 0.01 -0.03 | 0.00 0.03 | 2.00 1.98", "Ga3 | -2.02 -0.51 2.57 | -0.04 0.10 -0.01 | 0.00 0.00 | 2.05 2.04", "Ga4 | -3.76 1.05 0.42 | 0.07 0.03 0.05 | 0.00 0.00 | 2.05 2.04", "Ga5 | -1.98 2.71 2.62 | -0.02 -0.13 -0.08 | 0.00 0.01 | 2.04 2.05", "O3 | -3.80 2.53 1.87 | -0.11 0.11 0.01 | 0.00 0.01 | -1.33 -1.35", "Ga6 | -3.69 4.12 0.46 | -0.02 0.00 0.02 | 0.00 0.00 | 2.05 2.05", "O4 | -2.37 4.17 3.75 | 0.03 -0.06 -0.04 | 0.00 0.00 | -1.34 -1.34"]}, "curves_in_HSE06": {"columns": "x | Q in u½Å | the cell's energy in eV above its own minimum, of S_O–v_Ga(+1) | of S_O–v_Ga(0). Brackets mark a point that the curve leaves out, as one charge's electrons are changing their state there or before it, and a dash one that wasn't obtained.", "points": ["-0.40 | -1.57 | 2.672 | (3.492)", "-0.32 | -1.26 | 1.455 | (2.279)", "-0.23 | -0.90 | 0.627 | (1.453)", "-0.17 | -0.67 | 0.306 | (1.133)", "0.00 | 0.00 | 0.000 | (0.827)", "0.20 | 0.79 | 0.232 | (1.035)", "0.40 | 1.58 | 0.704 | 0.905", "0.60 | 2.37 | 1.247 | 0.422", "0.80 | 3.16 | 1.808 | 0.108", "1.00 | 3.96 | 2.387 | 0.000", "1.23 | 4.86 | 3.124 | 0.160", "1.44 | 5.68 | 3.970 | 0.644", "1.62 | 6.40 | 4.997 | 1.455", "1.79 | 7.07 | 6.341 | 2.661"]}, "host_crystal": {"primitive_cell_Å": ["0.0000 3.0398 0.0000", "-1.3888 0.0000 5.6410", "6.1283 -1.5199 0.0022"], "supercell_matrix": [[-2, -2, -1], [-4, 1, 0], [1, -1, -2]], "nearest_image_Å": 12.6, "means_over_directions_in_r²SCAN": {"optical_permittivity": 3.78, "static_permittivity": 11.0, "mean_longitudinal_optical_phonon_meV": 80}, "masses_of_one_band_and_valley_in_HSE06": {"electron": {"density_of_states": 0.27, "harmonic_mean": 0.27}, "hole": {"density_of_states": 3.7, "harmonic_mean": 3.6}}}, "notes_on_the_results": {"notes_with_values_in_HSE06_unless_they_name_another_method": ["The search for starts, in HSE06 or r²SCAN, met a state well under its own lowest S_O–v_Ga(+1), at this charge or another, in which the host had rearranged further or another defect had formed. That state wasn't taken as a start.", "At the other charge's structure S_O–v_Ga(+1) has a lower electronic state than the one whose values are given: by 0.12 eV in DD-r²SCAN (net spin 0 μB) and 0.10 eV in HISS (net spin 0 μB).", "In S_O–v_Ga(+1) an atom has taken another's site.", "The search for starts, in HSE06 or r²SCAN, met a state well under its own lowest S_O–v_Ga(0), at this charge or another, in which the host had rearranged further or another defect had formed. That state wasn't taken as a start.", "When the search's S_O–v_Ga(+1), which is 2.00 eV above the lowest, was given an electron, it relaxed to a state 2.09 eV above the lowest S_O–v_Ga(0), which lies on site 1 of Ga's 2 kinds (4 O at a mean 1.84 Å in the crystal) and site 3 of O's 3 kinds (3 Ga at a mean 1.87 Å in the crystal)."]}, "run_times": ["HSE06 relaxation and search for lower electronic states in our DFT code, 4 runs (169 atoms): 27 to 41 s each on one H100.", "HSE06 in our DFT code: both charges' relaxations, the points of both curves, and the searches for lower electronic states (169 atoms): 294 s on one H100.", "HSE06 relaxation of the perfect supercell, and band edges in the primitive cell, in our DFT code (170 atoms): 19 s on one H200.", "HSE06 electron–phonon couplings with the band edges in our DFT code (169 atoms): 128 s on one H100.", "DD-r²SCAN in our DFT code: both charges' relaxations, the points of both curves, and the searches for lower electronic states (169 atoms): 317 s on one H100.", "DD-r²SCAN relaxation of the perfect supercell, and band edges in the primitive cell, in our DFT code (170 atoms): 17 s on one H200.", "HISS in our DFT code: both charges' relaxations, the points of both curves, and the searches for lower electronic states (169 atoms): 313 s on one H100.", "HISS relaxation of the perfect supercell, and band edges in the primitive cell, in our DFT code (170 atoms): 51 s on one H200.", "r²SCAN in our DFT code: both charges' relaxations, the points of both curves, and the searches for lower electronic states (169 atoms): 1,565 s on 32 vCPUs (AMD EPYC 9755).", "r²SCAN relaxation of the perfect supercell, and band edges in the primitive cell, in our DFT code (170 atoms): 20 s on 32 vCPUs (AMD EPYC)."]}